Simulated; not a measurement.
{"material": "amorphous W₆₉Y₃₁", "nominal_atomic_percent": {"W": 69.0, "Y": 31.0}, "how_its_cells_were_made": "The learned potential PET-MAD-S 1.6 cooled 6 melts of about 100 atoms (starting temperature 2400 to 3000 K) at 19 to 23 K/ps, with its pressure corrected to DFT's, to 45% of their starting temperature, and then to 300 K in a few ps. VASP, in r²SCAN at one k-point, without spin, then relaxed each glass's atoms and volume at 0 K. So fast a quench leaves more disorder than a real glass has, and the composition may really crystallise or unmix.", "cell": "Number 6 of 6. One cell's values scatter about the glass's.", "atoms_in_the_cell": {"W": 71, "Y": 32}, "structure": {"method": "A learned potential's quench, relaxed in r²SCAN by VASP.", "cubic_cell_side_angstrom": 12.944, "positions_angstrom": {"W": [[11.72, 8.85, 8.13], [1.13, 8.49, 6.43], [8.05, 6.63, 9.75], [3.42, 6.29, 10.98], [2.55, 6.02, 7.76], [11.12, 6.96, 10.18], [11.13, 1.57, 0.33], [0.05, 8.11, 3.98], [9.63, 10.61, 11.62], [2.97, 4.42, 4.93], [4.73, 4.14, 11.73], [2.56, 3.99, 9.6], [10.05, 2.87, 11.03], [9.45, 8.04, 11.94], [10.1, 4.67, 9.24], [5.3, 1.49, 7.27], [12.12, 2.38, 2.62], [9.87, 3.84, 1.06], [4.11, 5.56, 0.92], [4.29, 12.42, 6.19], [1.79, 8.41, 11.55], [9.34, 9.12, 9.19], [3.91, 3.66, 7.24], [1.02, 0.56, 3.49], [3.15, 7.33, 5.07], [7.78, 1.6, 9.84], [10.92, 10.25, 1.08], [2.69, 1.58, 5.29], [8.43, 1.92, 12.79], [1.56, 8.49, 8.98], [11.42, 11.42, 9.53], [0.53, 3.07, 4.7], [9.45, 12.38, 0.9], [5.18, 5.66, 9.16], [4.13, 8.08, 7.34], [0.72, 6.35, 10.55], [7.45, 12.38, 11.85], [9.28, 5.39, 11.79], [6.86, 7.32, 7.63], [7.21, 4.09, 10.71], [0.74, 5.82, 5.48], [12.75, 10.83, 3.45], [2.2, 3.8, 12.14], [11.77, 12.75, 2.12], [2.09, 9.44, 3.59], [10.15, 11.24, 7.28], [11.97, 11.85, 12.31], [12.12, 9.29, 11.07], [9.62, 6.64, 7.64], [0.39, 11.09, 7.8], [6.71, 6.97, 2.22], [5.09, 2.74, 9.46], [12.76, 4.12, 9.36], [12.57, 6.27, 7.92], [9.21, 8.89, 6.48], [3.0, 10.47, 7.94], [1.65, 11.65, 5.47], [5.93, 1.68, 11.92], [7.36, 9.95, 10.75], [4.8, 5.69, 3.48], [1.07, 3.61, 7.08], [3.8, 10.11, 5.43], [8.55, 11.96, 9.27], [11.32, 7.22, 5.75], [2.13, 6.78, 2.8], [11.91, 10.02, 5.7], [10.0, 0.28, 11.11], [3.38, 1.65, 11.22], [1.79, 6.4, 0.29], [5.15, 5.77, 6.17], [9.02, 6.38, 1.31]], "Y": [[9.8, 8.4, 3.37], [4.3, 8.63, 1.64], [6.38, 11.57, 4.18], [5.64, 2.66, 4.62], [1.66, 3.99, 2.17], [6.85, 4.15, 1.23], [6.29, 8.34, 4.83], [1.16, 10.25, 0.83], [3.49, 12.12, 2.97], [6.58, 10.39, 7.45], [4.64, 11.67, 12.63], [0.07, 1.41, 10.57], [6.78, 0.45, 1.78], [7.98, 0.58, 6.56], [9.65, 11.53, 4.1], [6.36, 6.9, 12.17], [10.56, 1.39, 8.34], [5.3, 12.5, 9.53], [8.13, 5.67, 4.61], [4.68, 8.9, 10.11], [12.18, 0.44, 5.73], [10.95, 4.04, 6.21], [4.14, 2.37, 1.51], [11.59, 5.35, 3.15], [1.78, 11.36, 10.6], [2.33, 0.93, 8.17], [7.39, 3.98, 7.57], [12.05, 7.45, 0.56], [9.33, 1.95, 3.33], [12.27, 4.35, 12.41], [7.62, 9.81, 1.03], [1.31, 0.87, 0.46]]}}, "density": {"method": "The volume that VASP's r²SCAN gave after the learned potential's quench.", "known_error": "Against 31 measured amorphous metals it was 3% high on average, and its root-mean-square error in a change was 9%.", "g_per_cm3": 12.2}, "resistivity": {"method": "Calculated by the Kubo–Greenwood formula, in r²SCAN without spin, by our plane-wave PAW DFT code, at 500 eV on a shifted 3×3×3 mesh. The formula's delta function is broadened to a half-width of 0.1 eV at 1/e of its height. The conductivity is averaged over the axes. The structure is VASP's relaxed one, with no thermal motion, so the temperature enters only by the Fermi function. Spin–orbit coupling, localisation beyond the cell, and a real sample's impurities, voids and surfaces are left out.", "known_error": "It narrowly missed our bar on 93 measured amorphous metals with under 40% of Mn, Fe and Co. It was about 10% low on average, and the root-mean-square error of the logarithm was 26% (32% among films), against 53% for one constant. By a split made afterwards, the 71 that are based on transition metals give 21% against 28%, with 83% of clearly different pairs in the right order, where our bar is 85%. All ten that measure over 300 µΩ cm came out at 0.4 to 0.7 of that. Only one of the 93 held nitrogen, and none was a boride or phosphide of an early transition metal.", "at_300_k_microohm_cm": 175.0, "at_other_broadenings_microohm_cm": {"0.05 eV": 177.0, "0.2 eV": 174.0, "0.4 eV": 166.0}, "notes_on_the_results": {"cautions": ["Among the checked alloys that were calculated at 100 to 200 µΩ cm, one constant did as well as this method (22%), so a small difference from another such alloy may not be real."]}}, "density_of_states": {"method": "Our sums over the same levels, in r²SCAN without spin, by our plane-wave PAW DFT code, each broadened by exp(−x²/s²) with s = 0.15 eV, and counting both spins.", "known_error": "It wasn't checked against measurements. A measured Sommerfeld coefficient is larger than the bare one, by the electrons' coupling to vibrations and spins.", "at_the_fermi_level_per_ev_and_atom": 0.85}, "run_times": ["r²SCAN ground state and Kubo–Greenwood sums in our DFT code (103 atoms): 411 s on 16 vCPUs (AMD EPYC)."]}